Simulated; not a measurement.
{"formula": "AgMnS2", "space_group": "C2/m", "property": "phonon spectrum", "method": {"name": "harmonic phonons by finite displacements in r²SCAN", "program": "Our DFT code for the forces and phonopy 4.13 for the interpolation, with our own scripts for the force constants and sums", "known_error": "In our tests of r²SCAN, 11 of 136 crystals with a measured structure had an imaginary mode, and in 7 crystals whose lowest mode was at 20i to 73i cm⁻¹, VASP's lay within 9 cm⁻¹ of it."}, "notes": ["The force constants are from frozen waves at 6 distinct wavevectors, on a superlattice that is at least 7 Å across. The softest waves were calculated again with more k-points.", "The electrons are smeared by 0.15 eV, which weakens any anomaly that comes from the Fermi surface.", "The zone's boundary is listed only where a wave doubles the cell.", "The k-points can move a metal's low modes far: in our tests a denser mesh raised one by half in one metal, and made a large imaginary one real in another.", "A negative frequency is an imaginary one.", "Wavevectors q are in the reciprocal axes of the conventional cell.", "The remaining notes are on the crystal's structure and ground state.", "Without a U, r²SCAN can turn an insulating sulfide or selenide with moments into a metal, as r²SCAN did GaV₄S₈ in our tests, though most such metals had no gap in HSE06 either.", "r²SCAN can give a metal moments that are too large, or that the real one lacks, and can choose the wrong order."], "caution": "Some of these results are doubtful; see the notes after them.", "values": {"has_imaginary_modes": true, "most_imaginary_frequency_cm-1": -22, "most_imaginary_at": "q = (1/2, 1/2, 1/2)", "highest_frequency_cm-1": 371, "optical_frequencies_at_gamma_cm-1": [49, 55, 124, 205, 208, 255, 295, 353, 359], "frequencies_at_zone_boundary_cm-1": {"q = (1/2, 1/2, 1/2)": [-22, 29, 88, 100, 127, 200, 204, 240, 263, 313, 318, 354], "q = (1, 0, 0)": [-22, 34, 93, 118, 134, 152, 201, 234, 250, 313, 314, 356], "q = (1/2, 1/2, 0)": [-22, 34, 93, 105, 136, 188, 216, 225, 270, 289, 318, 368], "q = (1, 0, 1/2)": [-14, -7, 114, 115, 146, 166, 189, 240, 244, 298, 342, 342], "q = (0, 0, 1/2)": [13, 14, 15, 38, 130, 154, 155, 209, 251, 288, 361, 363]}, "dispersion_cm-1": {"(ζ, 0, 0)": {"ζ = 0": [0, 0, 0, 49, 55, 124, 205, 208, 255, 295, 353, 359], "ζ = 1/4*": [-42, 28, 39, 54, 73, 158, 187, 214, 248, 303, 338, 368], "ζ = 1/3*": [-47, 29, 36, 68, 93, 173, 177, 216, 243, 307, 332, 370], "ζ = 1/2*": [-39, 24, 34, 93, 134, 155, 195, 223, 232, 317, 317, 370], "ζ = 3/4*": [-9, 30, 69, 104, 143, 175, 183, 232, 242, 303, 324, 362], "ζ = 1": [-22, 34, 93, 118, 134, 152, 201, 234, 250, 313, 314, 356]}, "(0, ζ, 0)": {"ζ = 0": [0, 0, 0, 49, 55, 124, 205, 208, 255, 295, 353, 359], "ζ = 1/4*": [-36, 30, 30, 74, 130, 152, 210, 215, 261, 295, 345, 352], "ζ = 1/2*": [15, 24, 67, 112, 143, 182, 225, 239, 258, 296, 331, 346], "ζ = 3/4*": [-10, 26, 94, 120, 164, 165, 213, 230, 250, 306, 320, 351], "ζ = 1": [-22, 34, 93, 118, 134, 152, 201, 234, 250, 313, 314, 356]}, "(0, 0, ζ)": {"ζ = 0": [0, 0, 0, 49, 55, 124, 205, 208, 255, 295, 353, 359], "ζ = 1/8*": [-4, 6, 38, 48, 50, 129, 201, 209, 255, 294, 354, 359], "ζ = 1/4*": [-5, 10, 38, 44, 75, 141, 189, 209, 254, 291, 357, 361], "ζ = 3/8*": [3, 14, 25, 40, 109, 151, 171, 209, 252, 289, 360, 362], "ζ = 1/2": [13, 14, 15, 38, 130, 154, 155, 209, 251, 288, 361, 363]}}, "density_of_states": {"bin_width_cm-1": 20, "percent_of_modes": [3, 8, 2, 3, 6, 5, 5, 4, 4, 5, 6, 8, 7, 2, 4, 5, 6, 6, 3], "percent_imaginary": 7.0}, "mean_frequency_cm-1": null, "zero_point_energy_meV_per_atom": null, "vibrational_entropy_J_per_K_mol_atoms": null, "isochoric_heat_capacity_J_per_K_mol_atoms": null}, "structure": {"cell": {"a": 5.976, "b": 3.658, "c": 7.672, "beta": 110.24}, "sites": [["Ag", "2a", 0, 0, 0], ["Mn", "2c", 0, 0, 0.5], ["S", "4i", 0.2463, 0, 0.3174]], "relaxed_in": "r²SCAN", "starting_structure": "a calculated one from the Alexandria database"}, "ground_state": {"method": "r²SCAN", "program": "our DFT code", "energy_above_hull_meV_per_atom": 28, "magnetic_order": "antiferromagnetic"}, "notes_on_the_results": {"notes": ["There are imaginary modes at 4 of the 6 wavevectors that were calculated. The lowest calculated mode is 22i cm⁻¹ at q = (1/2, 1/2, 1/2). It has 99% of its kinetic energy on Ag. Ag moves furthest. So in r²SCAN the crystal would distort at 0 K, but that functional can invent such a mode in a magnetic metal. In our test it gave a stable ferromagnet (hcp Co) a mode of about 250i cm⁻¹ in two codes, where PBEsol has a real one at 266 cm⁻¹. The interpolation between the waves goes down to 48i cm⁻¹, which may be its own error.", "The sums over the modes don't count as values, since they need every mode to be real. With every imaginary mode, which is 7.0% of all, taken as a real one of the same size, the sums over the zone give a mean frequency of 182 cm⁻¹, a zero-point energy of 33.9 meV per atom, and at 298 K an entropy of 38.0 and a heat capacity of 22.9 J/(K·mol of atoms).", "The forces are those of its calculated antiferromagnetic order at 0 K.", "The dispersion's lines are in the reciprocal axes of the conventional cell, and run from Γ up to the wave that doubles the primitive cell. A point with * is interpolated, which is least sure for the lowest branches, and can make a real mode imaginary. On a superlattice under 10 Å across, a low mode with * can be off by half or more, as one was in our test of HfVGe. A mode with * that lies below the lowest calculated one may be the interpolation's own error. Here the interpolation may well make the lowest modes too soft.", "The remaining notes are on the crystal's structure and ground state.", "The crystal's relaxation began in space group R-3m with 4 atoms in the primitive cell, and didn't keep that symmetry.", "The pattern of the opposed spins is in doubt, since the order that was lowest in rougher runs seems to lack a change of structure by which the ground state gained.", "Against the structure on which the magnetic orders were first compared, the lowest one's relaxation strains the crystal by up to 11.9% and shifts atoms by up to 0.22 Å."]}, "run_times": {"this_property": ["Our DFT code, r²SCAN single point, 74 runs (spin-polarised): from 22 s (8 atoms, 960 k-points) to 5.8 min (16 atoms, 1,080 k-points) on 16 vCPUs (AMD EPYC), summing to 2.6 h.", "phonopy, phonon spectrum and thermal properties from given force constants (4 atoms): 2 s on 4 vCPUs (AMD EPYC).", "phonopy, phonon density of states from given force constants (4 atoms): 1 s on 4 vCPUs (AMD EPYC).", "phonopy, phonon dispersion from given force constants (4 atoms): 1 s on 4 vCPUs (AMD EPYC).", "Together these used 41 vCPU-hours."]}}